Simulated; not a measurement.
{"formula": "BeI2", "space_group": "I4_1/acd", "property": "relaxed structure and ground state", "method": {"name": "HSE06", "program": "VASP 6.6.1", "in_general": "The crystal is relaxed with density functional theory in VASP, a plane-wave PAW code, using HSE06, a hybrid functional with a quarter of exact exchange at short range, with spin. DFT starts from a learned potential's guess (PET-MAD or PET-OMat) where that lies near the starting structure, and from the starting structure too where the guess goes far. A few collinear magnetic orders are tried wherever a moment survives, and the relaxation keeps the starting symmetry unless such an order lowers it. All this is at 0 K, for perfectly ordered crystals, without zero-point energy, spin–orbit coupling, a Hubbard U or long-range dispersion forces. VASP gives the energies, forces and stresses, and our own optimiser moves the atoms and the cell, with the stress corrected for the finite cutoff."}, "structure": {"origin_choice": 2, "cell": {"a": 13.096, "c": 21.102}, "sites": [["Be", "32g", 0.0756, 0.126, 0.3111], ["I", "16d", 0, 0.25, 0.0091], ["I", "16e", 0.1705, 0, 0.25], ["I", "32g", 0.0478, 0.0405, 0.8757]], "relaxed_in": "HSE06", "starting_structure": "a measured one from the Crystallography Open Database", "before_relaxation": {"space_group": "I4_1/acd", "origin_choice": 2, "cell": {"a": 12.19, "c": 21.325}, "sites": [["Be", "32g", 0.094, 0.127, 0.3118], ["I", "16d", 0, 0.25, 0.0073], ["I", "16e", 0.2057, 0, 0.25], ["I", "32g", 0.0277, 0.0202, 0.8757]]}}, "values": {"volume_Å3_per_atom": 37.7, "density_g_per_cm3": 3.86, "formation_energy_eV_per_atom": -0.691, "magnetic_order": "none"}, "measured": ["Measured at an unlisted temperature: a = 12.190 Å and c = 21.325 Å (Zhurnal Neorganicheskoi Khimii 45, 1619, 2000; COD 1526855). The relaxed volume is 14.2% larger. In the measured cell, the relaxed fractional coordinates put the farthest atom 0.43 Å from its measured place."], "notes_on_the_results": {"notes": ["Relaxed BeI₂: space group I4_1/acd, 48 atoms in the primitive cell, 37.70 Å³ per atom, 3.86 g/cm³", "Neighbours: Be has 4 I at 2.39 to 2.43 Å [BeI₄ tetrahedron, angles 102 to 113°]. I1 has 2 Be at 2.41 Å (104° apart). I2 has 2 Be at 2.43 Å (119° apart). I3 has 2 Be at 2.39 and 2.42 Å (105° apart). The shortest Be–Be distance is 3.80 Å.", "Formation energy: −0.691 eV per atom, from hcp Be (space group P6_3/mmc) and solid I₂ (space group Cmce).", "Magnetism: no moments.", "r²SCAN had relaxed the crystal to 35.73 Å³ per atom.", "Band gap (HSE06): no result, since the search for the band edges couldn't be completed."]}, "run_times": {"this_calculation": ["The learned potential PET-MAD, first guess at the structure, which DFT may not use (48 atoms): 15 s on 4 vCPUs (AMD EPYC).", "VASP, r²SCAN single point, 3 runs (48 atoms): from 2.7 min (1 k-point) to 8.2 min (9 k-points, spin-polarised, light settings) on 16 vCPUs, summing to 18 min.", "The learned potential PET-OMat, finite-difference Hessian to precondition DFT's relaxation, 4 runs (48 atoms): 9 to 15 s each on 4 vCPUs (AMD EPYC), summing to 50 s.", "VASP, r²SCAN relaxation, 3 runs (48 atoms): from 12 min (4 k-points, 3 steps) to 16 min (9 k-points, 4 steps) on 16 vCPUs (Intel Xeon), summing to 43 min.", "VASP, HSE06 relaxation (48 atoms, 1 k-point, 4 steps): 40 min on 32 vCPUs (AMD EPYC).", "VASP, r²SCAN single point with band energies (48 atoms, 2×2×2 k-mesh, bands at 30 k-points): 27 min on 16 vCPUs (Intel Xeon).", "Together these used 45 vCPU-hours."]}}